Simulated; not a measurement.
{"formula": "Mn2NiAl", "space_group": "F-43m", "property": "relaxed structure and formation energy", "method": {"name": "r²SCAN", "program": "dft", "known_error": "On magnetic metals in our tests, it missed measured formation enthalpies by 0.08 eV per atom and volumes by 2% on average. Its competing phases and elements may have used any of our builds. Put on one zero, their energies agreed within 0.13 meV per atom in nine of ten, but about one magnetic run in fifty ended in another state."}, "notes": ["A learned potential took the relaxation's first steps, and DFT finished it. No distortion of lower symmetry was looked for, except any that an order of spins or orbitals brings, so the crystal may be unstable against one.", "The hull is built from a list of measured and predicted phases of these elements, in the same method. Most of those were relaxed by a learned potential and then loosely by DFT, which in a few left the potential's cell as it was.", "In our tests the cohesive energies of 22 transition metals missed by 0.4 eV per atom on average, and a compound carries its elements' errors in proportion.", "The states at the Fermi level are averaged over about 0.1 eV.", "A label such as Mn1 counts that element's sites, in the structure's order.", "The formation energy is relative to antiferromagnetic δ-Mn (lower in r²SCAN than its usual form), ferromagnetic fcc Ni and fcc Al.", "r²SCAN can give a metal moments that are too large, or that the real one lacks, and can choose the wrong order.", "r²SCAN's large moments on Mn made several metals' volumes over 5% too large in our tests."], "values": {"formation_energy_eV_per_atom": -0.314, "energy_above_hull_meV_per_atom": 32, "cohesive_energy_eV_per_atom": 3.99, "band_gap_eV": 0.0, "states_at_fermi_level_per_eV_per_atom": 0.49, "unenhanced_sommerfeld_coefficient_mJ_per_K2_per_mol_of_atoms": 1.16, "density_g_per_cm3": 6.31, "volume_Å3_per_atom": 12.86, "magnetic_order": "ferrimagnetic", "kind_of_order_is_decided_in_this_method": true, "net_moment_μB_per_formula_unit": 0.61, "dimensions_of_bonding": 3, "is_polar": false, "nearest_neighbours_Å": {"Mn–Al": 2.56, "Mn–Mn": 2.56, "Mn–Ni": 2.56}, "neighbours": {"Mn1": "4 Mn at 2.56 Å, 4 Al at 2.56 Å and 6 Ni at 2.95 Å", "Mn2": "4 Ni at 2.56 Å, 4 Mn at 2.56 Å and 6 Al at 2.95 Å", "Ni": "10 Mn (4 at 2.56 and 6 at 2.95 Å) and 4 Al at 2.56 Å", "Al": "10 Mn (4 at 2.56 and 6 at 2.95 Å) and 4 Ni at 2.56 Å"}, "lowest_mixture_of_other_formulas": [{"formula": "Mn3Al", "space_group": "I4/mmm", "share_of_atoms": 0.5, "formation_energy_eV_per_atom": -0.186, "structure_is_from": "our own calculations"}, {"formula": "Ni2MnAl", "space_group": "I4/mmm", "share_of_atoms": 0.5, "formation_energy_eV_per_atom": -0.505, "structure_is_by_analogy": true}], "energy_above_that_mixture_meV_per_atom": 32}, "structure": {"cell": {"a": 5.904}, "sites": [["Mn", "4a", 0, 0, 0], ["Mn", "4c", 0.25, 0.25, 0.25], ["Ni", "4b", 0.5, 0.5, 0.5], ["Al", "4d", 0.75, 0.75, 0.75]], "relaxed_in": "r²SCAN", "before_relaxation": {"source": "a calculated one from the Open Quantum Materials Database", "space_group": "F-43m", "cell": {"a": 5.761}, "sites": [["Mn", "4a", 0, 0, 0], ["Mn", "4c", 0.25, 0.25, 0.25], ["Ni", "4b", 0.5, 0.5, 0.5], ["Al", "4d", 0.75, 0.75, 0.75]]}}, "notes_on_the_results": {"notes": ["Another structure of this formula, one from our own calculations in space group P4/nmm, lies 32 meV per atom below the crystal. That structure has a formation energy of −0.346 eV per atom and 12.9 Å³ per atom, and is listed with 8 atoms in its primitive cell. On its own mesh of k-points, that structure's gap is zero in r²SCAN."]}, "run_times": {"relaxation_and_ground_state": ["The learned potential PET-OMat, first guess at the structure, which DFT may not use (4 atoms): 10 s on 4 vCPUs (AMD EPYC).", "r²SCAN single point, 11 runs (spin-polarised): from 5 s (4 atoms, 6×6×6 k-mesh) to 90 s (16 atoms, 216 k-points, light settings) on 4 vCPUs (Intel Xeon), summing to 5.6 min.", "r²SCAN relaxation, 2 runs (4 atoms, 9×9×9 k-mesh, spin-polarised): 15 s (6 steps) and 16 s (5 steps) on 4 vCPUs (Intel Xeon).", "r²SCAN relaxation, 4 runs (spin-polarised): from 14 s (4 atoms, 16×16×16 k-mesh, 5 steps) to 54 s (8 atoms, 360 k-points, 19 steps) on 16 vCPUs (Intel Xeon), summing to 1.7 min.", "r²SCAN single point with band energies (4 atoms, 16×16×16 k-mesh, bands at 145 k-points, spin-polarised): 24 s on 4 vCPUs (Intel Xeon).", "Together these used 54 vCPU-minutes."]}}